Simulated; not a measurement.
{"formula": "Ta3Al2N", "space_group": "P4_132", "property": "electric field gradients and quadrupole couplings", "method": {"name": "r²SCAN", "program": "dft", "known_error": "In our tests on 74 crystals, 83 quadrupole couplings of various elements lay typically 10% from the measured ones, and within 25% four times in five, though small ones can be far off."}, "notes": ["The gradients are for atoms at rest. Vzz is the tensor's principal value of largest size. A coupling is the size of eQVzz/h, for the isotope's tabulated quadrupole moment Q (Stone, IAEA, INDC(NDS)-0833, 2021).", "Spin–orbit coupling is left out, which can move the gradients at and beside Ta. In our tests it moved some heavy elements' by next to nothing, and Bi's in Bi₂Se₃ by over half."], "caution": "Some of these results are doubtful; see the notes after them.", "structure": {"cell": {"a": 7.004}, "sites": [["Ta", "12d", 0.125, 0.2046, 0.4546], ["Al", "8c", 0.0711, 0.0711, 0.0711], ["N", "4a", 0.375, 0.375, 0.375]], "relaxed_in": "r²SCAN", "starting_structure": "a calculated one from the Alexandria database"}, "values": {"sites": {"Ta": {"Vzz_1e21_V_per_m2": 24.6, "asymmetry": 0.34, "isotope": "181Ta", "quadrupole_coupling_size_MHz": 1885, "highest_NQR_line_MHz": 399}, "Al": {"Vzz_1e21_V_per_m2": -1.0, "asymmetry": 0.0, "Vzz_axis": "along ⟨111⟩", "isotope": "27Al", "quadrupole_coupling_size_MHz": 3.55, "highest_NQR_line_MHz": 1.06}, "N": {"Vzz_1e21_V_per_m2": -0.69, "asymmetry": 0.0, "isotope": "14N", "quadrupole_coupling_size_MHz": 0.339, "highest_NQR_line_MHz": 0.254}}}, "ground_state": {"method": "r²SCAN", "program": "dft", "energy_above_hull_meV_per_atom": 2, "magnetic_order": "none"}, "notes_on_the_results": {"notes": ["Among the atoms of Al, Vzz lies along 4 different directions.", "By Löwdin's projections, Al's p orbital along the axis of Vzz holds 0.89 electrons, and the two across it 0.79 each on average. These counts move charge from anions to cations, so they compare only between sites with like neighbours, and to about 0.03 electron. In our tests an imbalance of under 0.2 electron followed the gradient poorly.", "At Ta and N, a coarser mesh of k-points may change the gradient by up to a quarter, or by 0.04 × 10²¹ V/m² where it is small."]}, "run_times": {"this_property": ["r²SCAN single point with electric field gradients (24 atoms, 9×9×9 k-mesh): 13 s on 16 vCPUs (AMD EPYC).", "r²SCAN single point with electric field gradients (24 atoms, 256 k-points): 14 s on 4 vCPUs (AMD EPYC).", "r²SCAN single point (24 atoms, 256 k-points): 30 s on 4 vCPUs (AMD EPYC).", "Together these used 6.4 vCPU-minutes."]}}